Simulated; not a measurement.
{"formula": "PdSn4S3", "space_group": "Pm", "property": "one free layer's structure and bands, and the energy to peel it off the crystal", "method": {"name": "r²SCAN+rVV10", "program": "dft", "known_error": "In our tests its exfoliation energies lay within the wide scatter of measurements for three crystals and 35% under the one measurement for a fourth, and of gapless layers only graphene has been compared, whose work function it put 0.3 eV too low."}, "notes": ["The layer is polar, so its work functions are for its lower face and then its upper one, by the heights in its structure.", "The layer's values leave out spin–orbit coupling.", "The layer was relaxed with about 14 Å of vacuum between its images, keeping its symmetry, and wasn't tested for distortions or unstable vibrations. Its cell is converged to about 0.3% by its stress, with any steps made between relaxations in fixed cells.", "The space group and the ground state are the bulk crystal's, as are the sizes of the errors in the later notes, though their warnings about the method hold for the layer too."], "caution": "Some of these results are doubtful; see the notes after them.", "values": {"exfoliation_energy_meV_per_Å2": 34.7, "exfoliation_energy_meV_per_atom": 69, "layer_band_gap_eV": 0.0, "layer_states_at_fermi_level_per_eV_per_atom": 0.15, "layer_work_function_eV": [4.49, 3.73], "layer_step_in_vacuum_level_eV": 0.75, "layer_magnetic_order": "none", "layer_thickness_between_outermost_nuclei_Å": 8.68, "layer_strain_when_freed_percent": {"least": -1.5, "greatest": 0.9}, "layer_spacing_in_the_crystal_Å": 11.49, "shortest_contact_between_layers_Å": 3.39}, "structure": {"free_layer": {"layer_group_in_its_standard_setting": "pm11", "cell": {"a": 3.916, "b": 4.036, "gamma": 90.0}, "columns": ["element", "x", "y", "height_Å"], "atoms": [["Pd", 0.0, 0.0171, -1.463], ["Sn", 0.0, 0.0069, -4.136], ["Sn", 0.5, 0.5192, -1.76], ["Sn", 0.0, 0.985, 1.234], ["Sn", 0.5, 0.4954, 4.342], ["S", 0.5, 0.5261, -4.342], ["S", 0.5, 0.5482, 1.765], ["S", 0.0, 0.0515, 3.82]], "relaxed_in": "r²SCAN+rVV10"}, "bulk_crystal": {"cell": {"a": 4.097, "b": 3.881, "c": 11.71, "beta": 101.04}, "sites": [["Pd", "1a", 0, 0, 0], ["Sn", "1a", 0.146, 0, 0.2334], ["Sn", "1a", 0.8175, 0, 0.765], ["Sn", "1b", 0.1858, 0.5, 0.4969], ["Sn", "1b", 0.5079, 0.5, 0.0213], ["S", "1a", 0.7698, 0, 0.5434], ["S", "1b", 0.3684, 0.5, 0.7275], ["S", "1b", 0.6097, 0.5, 0.2469]], "relaxed_in": "r²SCAN+rVV10", "starting_structure": "a calculated one from the Open Quantum Materials Database"}}, "ground_state": {"method": "r²SCAN+rVV10", "program": "dft", "energy_above_hull_meV_per_atom": 87, "magnetic_order": "none"}, "notes_on_the_results": {"notes": ["The shortest contact between the crystal's layers is Sn–S, which may be partly a chemical bond, unlike those in the van der Waals crystals of our tests."]}, "run_times": {"this_property": ["r²SCAN+rVV10 single point, 10 runs (8 atoms): from 12 s (196 k-points, cell with vacuum) to 48 s (1,176 k-points) on 16 vCPUs (AMD EPYC), summing to 4.5 min.", "r²SCAN+rVV10 relaxation in a fixed cell, 5 runs (8 atoms, 196 k-points, cell with vacuum): from 22 s (5 steps) to 24 s (6 steps) on 16 vCPUs (AMD EPYC), summing to 1.9 min.", "r²SCAN+rVV10 single point with band energies (8 atoms, 196 k-points, bands at 184 k-points, cell with vacuum): 20 s on 16 vCPUs (AMD EPYC).", "Together these used 1.8 vCPU-hours."]}}